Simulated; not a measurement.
{"formula": "Ca5Zn3", "space_group": "I4/mcm", "property": "surface energy and work function", "of": {"face": "(1 1 0)", "terminations": ["2 Ca, with Ca2Zn2 at 0.84 Å beneath it as cut", "Zn, with Ca4Zn2 at 1.25 Å beneath it as cut"]}, "method": {"name": "r²SCAN on a slab", "program": "dft", "known_error": "In our r²SCAN tests on four faces of Fe and Ni, work functions were 0.25 to 1.0 eV too low, and Fe's mean surface energy matched measurement; other magnets' are untested."}, "notes": ["The slab was started in the crystal's magnetic order, and no other was tried at the face.", "The surface stress is rough: in our test on one face of a metal, it went from 0.8 to 1.9 N/m with the mesh and the thickness.", "The cut breaks 21.1 Ca–Ca (3.67 to 4.18 Å) and 16.4 Ca–Zn (3.14 to 3.29 Å) bonds per nm², for the two new faces together.", "The slab's two sides differ, so its energy and stress are their means, and any pair of numbers is in the order of the terminations.", "The slab is bare and stoichiometric. A learned potential (PET-OMat) chose its cut and starting positions, from which r²SCAN relaxed it, with its middle held. A reconstruction may have been missed, and no other thickness was tried."], "caution": "The crystal's structure or ground state is in some doubt; see the notes after the results.", "structure": {"cell": {"a": 7.784, "c": 15.521}, "sites": [["Ca", "4c", 0, 0, 0], ["Ca", "16l", 0.1735, 0.6735, 0.1471], ["Zn", "4a", 0, 0, 0.25], ["Zn", "8h", 0.3868, 0.8868, 0]], "relaxed_in": "r²SCAN", "starting_structure": "a calculated one from the Materials Project", "slab": {"atoms": 32, "thickness_A": 11.0, "surface_cell": {"a": 9.51, "b": 9.51, "gamma": 109.3}}}, "values": {"mean_surface_energy_J_per_m2": 0.7, "work_function_eV": [2.95, 3.32], "mean_tensile_surface_stress_averaged_over_directions_N_per_m": 0.2, "outer_atoms_move_out_from_slab_middle_A": [{"Ca": -0.11}, {"Zn": -0.19}]}, "ground_state": {"method": "r²SCAN", "program": "dft", "energy_above_hull_meV_per_atom": 0, "magnetic_order": "ferromagnetic"}, "notes_on_the_results": {"notes": ["Another cut of this face gives 0.72 J/m², as the mean of its two sides.", "Another cut of this face gives 0.74 J/m².", "The remaining notes are on the crystal's structure and ground state.", "DFT often gives a metal weak moments that the real one lacks, so this one's may not be real."]}, "run_times": {"this_property": ["The learned potential PET-OMat, first guess at the structure, which DFT may not use (16 atoms): 8 s on 4 vCPUs (Intel Xeon).", "The learned potential PET-OMat, screening and relaxations of candidate slabs, 3 runs (at most 96 atoms): from 53 s (1 face) to 3.2 min (13 faces) on 16 vCPUs (Intel Xeon), summing to 5.1 min.", "r²SCAN relaxation in a fixed cell, 9 runs (spin-polarised, cell with vacuum): from 2.6 min (32 atoms, 25 k-points, 5 steps) to 25 min (64 atoms, 12 k-points, 4 steps) on 16 vCPUs (AMD EPYC), summing to 78 min.", "r²SCAN single point, 11 runs (spin-polarised): from 2.7 min (16 atoms, 432 k-points) to 20 min (64 atoms, 24 k-points, cell with vacuum) on 16 vCPUs (AMD EPYC), summing to 1.7 h.", "Together these used 49 vCPU-hours.", "These runs were for 7 cuts of its faces together."]}}